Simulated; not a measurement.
{"formula": "Hf(Se2O5)(SeO4)", "space_group": "Cc", "property": "electric field gradients and quadrupole couplings", "method": {"name": "r²SCAN", "program": "dft", "known_error": "In our tests on 74 crystals, 83 quadrupole couplings of various elements lay typically 10% from the measured ones, and within 25% four times in five, though small ones can be far off."}, "notes": ["The gradients are for atoms at rest. Vzz is the tensor's principal value of largest size. A coupling is the size of eQVzz/h, for the isotope's tabulated quadrupole moment Q (Stone, IAEA, INDC(NDS)-0833, 2021). A site's number counts its element's sites in the structure's order.", "Spin–orbit coupling is left out, which can move the gradients at and beside Hf. In our tests it moved some heavy elements' by next to nothing, and Bi's in Bi₂Se₃ by over half.", "The remaining notes are on the crystal's structure and ground state.", "The gap in r²SCAN is typically 20 to 30% too narrow, by our tests."], "caution": "Some of these results are doubtful; see the notes after them.", "values": {"sites": {"Hf": {"Vzz_1e21_V_per_m2": -6.73, "asymmetry": 0.88, "isotope": "177Hf", "quadrupole_coupling_size_MHz": 548, "highest_NQR_line_MHz": 108}, "Se1": {"Vzz_1e21_V_per_m2": -8.72, "asymmetry": 0.47}, "Se2": {"Vzz_1e21_V_per_m2": -34.6, "asymmetry": 0.27}, "Se3": {"Vzz_1e21_V_per_m2": -35.3, "asymmetry": 0.24}, "O1": {"Vzz_1e21_V_per_m2": 16.6, "asymmetry": 0.15, "Vzz_axis": "towards a neighbouring Se", "isotope": "17O", "quadrupole_coupling_size_MHz": 10.3, "highest_NQR_line_MHz": 3.07}, "O2": {"Vzz_1e21_V_per_m2": 16.6, "asymmetry": 0.09, "Vzz_axis": "towards a neighbouring Se", "isotope": "17O", "quadrupole_coupling_size_MHz": 10.3, "highest_NQR_line_MHz": 3.07}, "O3": {"Vzz_1e21_V_per_m2": 14.0, "asymmetry": 0.13, "Vzz_axis": "towards a neighbouring Se", "isotope": "17O", "quadrupole_coupling_size_MHz": 8.67, "highest_NQR_line_MHz": 2.59}, "O4": {"Vzz_1e21_V_per_m2": 18.4, "asymmetry": 0.06, "Vzz_axis": "towards a neighbouring Se", "isotope": "17O", "quadrupole_coupling_size_MHz": 11.4, "highest_NQR_line_MHz": 3.41}, "O5": {"Vzz_1e21_V_per_m2": 17.6, "asymmetry": 0.05, "Vzz_axis": "towards a neighbouring Se", "isotope": "17O", "quadrupole_coupling_size_MHz": 10.9, "highest_NQR_line_MHz": 3.26}, "O6": {"Vzz_1e21_V_per_m2": 15.8, "asymmetry": 0.76, "Vzz_axis": "at 27° to its shortest bond (to Se)", "isotope": "17O", "quadrupole_coupling_size_MHz": 9.78, "highest_NQR_line_MHz": 2.69}, "O7": {"Vzz_1e21_V_per_m2": 13.5, "asymmetry": 0.18, "Vzz_axis": "towards a neighbouring Se", "isotope": "17O", "quadrupole_coupling_size_MHz": 8.34, "highest_NQR_line_MHz": 2.49}, "O8": {"Vzz_1e21_V_per_m2": 13.8, "asymmetry": 0.24, "Vzz_axis": "towards a neighbouring Se", "isotope": "17O", "quadrupole_coupling_size_MHz": 8.54, "highest_NQR_line_MHz": 2.53}, "O9": {"Vzz_1e21_V_per_m2": 13.8, "asymmetry": 0.3, "Vzz_axis": "towards a neighbouring Se", "isotope": "17O", "quadrupole_coupling_size_MHz": 8.52, "highest_NQR_line_MHz": 2.51}}}, "structure": {"cell": {"a": 13.9, "b": 6.809, "c": 10.064, "beta": 119.7}, "sites": [["Hf", "4a", 0, 0.1999, 0], ["Se", "4a", 0.1212, 0.4857, 0.8126], ["Se", "4a", 0.2649, 0.0039, 0.2997], ["Se", "4a", 0.3475, 0.393, 0.7044], ["O", "4a", 0.0416, 0.4636, 0.1261], ["O", "4a", 0.049, 0.327, 0.8553], ["O", "4a", 0.1513, 0.0713, 0.1373], ["O", "4a", 0.1516, 0.3166, 0.4139], ["O", "4a", 0.2291, 0.3655, 0.8347], ["O", "4a", 0.3367, 0.1293, 0.718], ["O", "4a", 0.3434, 0.2042, 0.3321], ["O", "4a", 0.4278, 0.3781, 0.6239], ["O", "4a", 0.449, 0.4395, 0.8841]], "relaxed_in": "r²SCAN", "starting_structure": "a calculated one from the Alexandria database"}, "ground_state": {"method": "r²SCAN", "program": "dft", "energy_above_hull_meV_per_atom": 28, "magnetic_order": "none"}, "notes_on_the_results": {"notes": ["By Löwdin's projections, O1's p orbital along the axis of Vzz holds 1.40 electrons, and the two across it 1.80 each on average; O4's p orbital along the axis of Vzz holds 1.35 electrons, and the two across it 1.79 each on average; O5's p orbital along the axis of Vzz holds 1.37 electrons, and the two across it 1.81 each on average. These counts move charge from anions to cations, so they compare only between sites with like neighbours, and to about 0.03 electron. In our tests such counts followed large changes of a gradient, but not always those of about 10%.", "Where the asymmetry is near 1, Vzz's sign and axis say little."]}, "run_times": {"this_property": ["r²SCAN single point with electric field gradients (26 atoms, 108 k-points): 26 s on 16 vCPUs (AMD EPYC).", "r²SCAN single point (26 atoms, 108 k-points): 28 s on 16 vCPUs (AMD EPYC).", "Together these used 14 vCPU-minutes."]}}